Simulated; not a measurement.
{"formula": "V6FeRu5", "space_group": "Immm", "property": "Bader charges", "method": {"name": "r²SCAN, with Bader's analysis of the density", "program": "our DFT code", "known_error": "In our tests on over 100 crystals, our DFT code's and VASP's mean charges of an element differed by 0.01 e in the median, and by about 0.3 e at most, in perchlorates, where our DFT code's match a calculation with all the electrons."}, "notes": ["Sites are numbered by element in the order of the structure's list, and are given only where an element's atoms differ by 0.05 e or more.", "A Bader charge is not an oxidation state: in a salt it's usually smaller, and in an alloy it also counts how the atoms share the space.", "Our own script averages the atoms' charges, and gives any maximum of the density on a bond between two like atoms of a non-metal or metalloid to those atoms.", "Electrons between the atoms, as in an electride, count as an atom's unless the density has a maximum there.", "The remaining notes are on the crystal's structure and ground state.", "r²SCAN puts the magnetic metals Cr, Fe and Co too low in energy beside many of their compounds, so one that has been made can seem unstable, most of all where that element is among its competing phases.", "r²SCAN can give a metal moments that are too large, or that the real one lacks, and can choose the wrong order."], "values": {"mean_charges_e": {"V": 1.05, "Fe": -0.38, "Ru": -1.19}, "charges_of_unlike_sites_e": {"V1": 1.02, "V2": 1.07, "Ru1": -1.27, "Ru2": -1.24, "Ru3": -1.1}, "mean_basin_volumes_Å3": {"V": 9.5, "Fe": 12.9, "Ru": 17.8}}, "structure": {"cell": {"a": 4.21, "b": 5.946, "c": 12.718}, "sites": [["V", "4g", 0, 0.2423, 0], ["V", "8l", 0, 0.2548, 0.3374], ["Fe", "2b", 0, 0.5, 0.5], ["Ru", "2c", 0.5, 0.5, 0], ["Ru", "4i", 0, 0, 0.1703], ["Ru", "4j", 0.5, 0, 0.3324]], "relaxed_in": "r²SCAN", "starting_structure": "a calculated one from the Alexandria database"}, "ground_state": {"method": "r²SCAN", "program": "our DFT code", "energy_above_hull_meV_per_atom": 41, "magnetic_order": "ferrimagnetic"}, "run_times": {"this_property": ["Our DFT code, r²SCAN single point with Bader charges (12 atoms, 576 k-points, spin-polarised): 63 s on 16 vCPUs (AMD EPYC)."]}}